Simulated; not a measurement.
{"formula": "C12H8N2O4S", "space_group": "C2/c", "property": "relaxed structure and formation energy", "method": {"name": "r²SCAN+rVV10", "program": "dft", "known_error": "On molecular and organic crystals with hydrogen in our tests, none with a Hubbard U, it put 14 formation energies 0.1 eV per atom below their measured enthalpies, and made volumes 5% too small, on average. Its competing phases and elements may have used any of our builds. Put on one zero, their energies agreed within 0.13 meV per atom in nine of ten, but about one magnetic run in fifty ended in another state."}, "notes": ["The hull is built from a list of measured and predicted phases of these elements, in the same method. Most of those were relaxed by a learned potential and then loosely by DFT, which in a few left the potential's cell as it was.", "The formation energy leaves out zero-point energy, which matters with so much hydrogen.", "The cohesive energy is relative to free atoms, and not to free molecules.", "An organic compound can lie far above the hull and still keep, since its bonds change only over high barriers.", "The groups are judged by their atoms' distances, and leave out bonds to metals.", "A label such as C1 counts that element's sites, in the structure's order.", "The formation energy is relative to graphite, H₂ molecules, O₂ molecules, N₂ molecules and orthorhombic S₈.", "Our list of phases has no other structure of this formula, so none was compared."], "caution": "Some of these results are doubtful; see the notes after them.", "structure": {"cell": {"a": 7.083, "b": 13.979, "c": 11.218, "beta": 99.36}, "sites": [["C", "8f", 0.0922, 0.1511, 0.0123], ["C", "8f", 0.153, 0.1777, 0.132], ["C", "8f", 0.1541, 0.465, 0.8421], ["C", "8f", 0.1563, 0.068, 0.9637], ["C", "8f", 0.2151, 0.4899, 0.963], ["C", "8f", 0.2219, 0.3814, 0.7948], ["H", "8f", 0.1011, 0.2431, 0.1667], ["H", "8f", 0.1073, 0.0504, 0.8699], ["H", "8f", 0.1615, 0.4456, 0.499], ["H", "8f", 0.1767, 0.362, 0.7011], ["O", "8f", 0.0734, 0.292, 0.5247], ["O", "8f", 0.13, 0.179, 0.6582], ["N", "8f", 0.0457, 0.2112, 0.5623], ["S", "4e", 0, 0.4559, 0.25]], "relaxed_in": "r²SCAN+rVV10", "before_relaxation": {"source": "a measured one from the Crystallography Open Database", "space_group": "C2/c", "cell": {"a": 7.343, "b": 14.037, "c": 11.816, "beta": 103.57}, "sites": [["C", "8f", 0.092, 0.1494, 0.0122], ["C", "8f", 0.1484, 0.1724, 0.1284], ["C", "8f", 0.1555, 0.4664, 0.842], ["C", "8f", 0.16, 0.0703, 0.9667], ["C", "8f", 0.2123, 0.4871, 0.9595], ["C", "8f", 0.2274, 0.3863, 0.7985], ["H", "8f", 0.108, 0.228, 0.1574], ["H", "8f", 0.124, 0.0582, 0.892], ["H", "8f", 0.163, 0.4618, 0.488], ["H", "8f", 0.187, 0.3715, 0.719], ["O", "8f", 0.0745, 0.2896, 0.5285], ["O", "8f", 0.124, 0.1805, 0.6594], ["N", "8f", 0.0446, 0.2107, 0.5642], ["S", "4e", 0, 0.4548, 0.25]]}}, "values": {"formation_energy_eV_per_atom": -0.041, "energy_above_hull_meV_per_atom": 470, "cohesive_energy_eV_per_atom": 5.05, "band_gap_eV": 1.89, "gap_is_direct": true, "least_direct_gap_eV": 1.89, "density_g_per_cm3": 1.67, "volume_Å3_per_atom": 10.15, "magnetic_order": "none", "covalent_groups_of_non_metals_per_formula_unit": {"C12H8N2O4S": 1}, "dimensions_of_bonding": 0, "is_polar": false, "nearest_neighbours_Å": {"C–H": 1.08, "O–N": 1.23, "C–C": 1.38, "C–S": 1.76}, "neighbours": {"C1": "2 C at 1.39 Å and 1 N at 1.45 Å", "C2, C4, C5 and C6": "1 H at 1.08 Å and 2 C at 1.38 to 1.40 Å (C–C–C 119 to 120°)", "C3": "2 C at 1.40 Å (120° apart) and 1 S at 1.76 Å", "H1, H2, H3 and H4": "1 C at 1.08 Å", "O1 and O2": "1 N at 1.23 Å", "N": "2 O at 1.23 Å (124° apart) and 1 C at 1.45 Å", "S": "2 C at 1.76 Å (102° apart)"}, "lowest_mixture_of_other_formulas": [{"formula": "(NH4)2SO4", "space_group": "Pna2_1", "share_of_atoms": 0.556, "formation_energy_eV_per_atom": -0.92, "structure_is_from": "the Materials Project"}, {"formula": "C", "share_of_atoms": 0.444}], "energy_above_that_mixture_meV_per_atom": 470}, "measured": ["Measured at 295 K: a = 7.343 Å, b = 14.037 Å, c = 11.816 Å and β = 103.57° (Personal communication to COD, 2022; COD 3500131). The relaxed volume is 7.4% smaller. In the measured cell, the relaxed fractional coordinates put every atom but H within 0.09 Å of its measured place, and every H within 0.29 Å. A measured place of H is often rough, above all where it was found with X-rays, which hardly see H and put it too near the atom that it is bonded to."], "notes_on_the_results": {"notes": ["DFT reaches this structure both by itself and after a learned potential has taken the relaxation's first steps. No distortion of lower symmetry was looked for, except any that an order of spins or orbitals brings, so the crystal may be unstable against one.", "Its volume ends 7% smaller than in the measured structure from which it began. The calculation leaves out thermal and zero-point expansion.", "The strongest bonds, judged by their lengths, form separate C₁₂H₈O₄N₂S groups, and the shortest contact between those is H–O at 2.22 Å. Between atoms other than H it is O–O at 2.90 Å.", "No moments survive from a start with parallel spins.", "The band gap is direct, at the zone-boundary point k = (0, 1, 0). Here k is in the reciprocal axes of the conventional cell.", "In our tests on crystals of molecules, so narrow a gap in r²SCAN+rVV10 was typically 25 to 40% narrower than HSE06's, which may itself be too narrow."]}, "run_times": {"relaxation_and_ground_state": ["The learned potential PET-MAD, first guess at the structure, which DFT may not use (54 atoms): 26 s on 4 vCPUs (AMD EPYC).", "r²SCAN+rVV10 single point, 2 runs (54 atoms, 18 k-points, spin-polarised): 6 to 8 s each on 16 vCPUs (AMD EPYC).", "r²SCAN+rVV10 relaxation, 5 runs (54 atoms): from 4 s (12 k-points, 2 steps) to 21 s (18 k-points, 13 steps) on 16 vCPUs (AMD EPYC), summing to 58 s.", "r²SCAN+rVV10 single point with band energies, 2 runs (54 atoms, 24 k-points): 6 s (bands at 25 k-points) and 17 s (bands at 60 k-points) on 16 vCPUs (AMD EPYC).", "Together these used 27 vCPU-minutes."]}}